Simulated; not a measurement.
{"material": "amorphous SiO₂/largely crystalline HfO₂ with an oxide layer of 75% Ta and 25% Li", "family": "dipole layers between amorphous silica and largely crystalline hafnia", "design": {"dopant": "Li", "codopant": "Ta", "share": 75}, "added_cations_1e14_per_cm2": {"Li": 1.81, "Ta": 5.44}, "method": "Learned potentials made this structure. NEP89 quenched the two films, and PET-MAD relaxed them, and then, with every mass set to 25 u, melted the middle of the stack at 5000 K, held it at 3200 K for 4.5 ps, cooled it to 1400 K in 9 ps and then to 100 K, and relaxed it. r²SCAN at 500 eV (PAW, Γ point, dipole correction) then relaxed it for up to 12 steps, towards 0.12 eV/Å. Atoms tagged 0 stayed where the potentials put them, and those tagged 2 moved as one body. The undoped stacks' and crystalline oxides' values were calculated beforehand in the DFT code, with the same PAW files. A threshold shift is the vacuum step of a blank, which is the same stack with a layer of HfO₂, less this stack's.", "check_against_measurements": "This method missed its check: for six elements, differences between mean shifts were 0.32 V off, where 0.25 was allowed and predicting no change gives 0.44. That supports a large change's direction, and not its size. The other quantities are unchecked. No measured shift was compared for Li.", "limits": "There is no silicon channel, gate metal or fixed charge, and the layer was put at the interface by hand. The potentials have no explicit long-range electrostatics. PET-MAD's energies favour large dipoles more than r²SCAN's do, so it probably exaggerates differences between layers. The slab's free faces can set its gap. The melt's height is fixed by an assumed volume for each oxide, which the added thickness mostly repeats.", "note": "This is one small glass. Its step scatters from glass to glass by 0.6 to 1.2 V, depending on the layer, so only the mean of many is a prediction. A state's shares are as the DFT code divides it among the atoms, and another division would give other shares.", "zero_of_the_shifts": "The blank only adds HfO₂ to HfO₂, which should shift nothing, yet its vacuum step lies 0.26 ± 0.05 V from that of the stack with no layer, for an unknown cause. So the zero of these shifts is unsure by about that much, and those from the blank were mostly more negative than the measured ones.", "threshold_shift_of_all_cells_V": {"mean": -0.517, "standard_error": 0.08, "cells": 126, "mean_from_the_stack_with_no_layer": -0.257}, "r2SCAN": {"vacuum_step_hafnia_less_silica_eV": -1.209, "slab_gap_eV": 3.428, "highest_filled_state_shares": {"O": 0.93, "Si": 0.05, "Hf": 0.0, "Ta": 0.0, "Li": 0.02}, "lowest_empty_state_shares": {"O": 0.38, "Si": 0.0, "Hf": 0.09, "Ta": 0.53, "Li": 0.0}, "threshold_shift_V": 0.475, "largest_force_left_eV_per_angstrom": 0.044, "dopants": {"Li": {"effective_coordination_number": 2.04, "oxygen_bond_angstrom": 1.877, "share_of_its_oxygens_on_Si": 0.5, "share_of_its_oxygens_on_Hf": 0.25}, "Ta": {"effective_coordination_number": 4.97, "oxygen_bond_angstrom": 1.936, "share_of_its_oxygens_on_Si": 0.23, "share_of_its_oxygens_on_Hf": 0.62}}, "Si_O_Si_bridges": 44, "oxygens_on_one_Si": 8, "O_O_bonds": 0}, "structure_from_the_learned_potentials": {"cell_angstrom": [10.5, 10.5, 29.0], "elements": "O O Si O O O O O O O Si O O O Si Si O O Si Si O O Si Si O O Si O Si Si O Si Si Si Si Si O Si Si O Si O Si O O O O O Si O O O O O O Si O O O O O O O Si O O Si O O O O O O Hf Hf Hf O O O Hf O O O O O Hf O O O Hf Hf Hf O O O Hf O O O O O Hf O O O O O O O Hf O O O O Hf O Hf O O Hf Hf O O O Hf O O O O O Hf O Hf Hf Hf Hf O Hf O O O Hf O Hf Ta O Ta O O Ta Ta O O O O Ta O O O Li O Li O Ta O O O O", "tags": "101000101101001011110110100000111000111111111010111100001000001000010111221122212111221111121222212112122121221211111212211122222221111211122221111111111111111111111111", "positions_angstrom": [[8.671, 9.099, 10.026], [10.096, 2.97, 6.122], [1.598, 9.375, 11.321], [10.276, 7.886, 8.246], [8.275, 9.634, 7.602], [0.673, 5.413, 7.364], [7.528, 3.412, 10.243], [6.567, 9.819, 5.457], [1.263, 6.284, 9.767], [1.996, 0.056, 12.336], [7.968, 6.648, 6.471], [5.009, 9.22, 18.072], [10.433, 0.871, 7.667], [6.603, 4.826, 8.463], [7.089, 7.083, 11.98], [10.237, 1.318, 6.112], [4.009, 5.297, 13.493], [5.766, 8.628, 15.194], [8.505, 0.138, 10.69], [2.393, 5.563, 10.674], [8.426, 7.992, 5.616], [3.67, 1.814, 11.114], [5.465, 4.888, 12.943], [3.906, 7.888, 8.021], [3.848, 6.311, 10.634], [9.047, 0.356, 5.488], [1.273, 0.52, 8.498], [5.052, 3.951, 6.642], [8.095, 9.594, 5.989], [8.754, 8.41, 8.554], [5.588, 4.478, 11.346], [4.282, 7.853, 10.865], [3.133, 2.593, 9.761], [2.573, 0.771, 5.958], [4.541, 2.48, 7.093], [5.128, 10.182, 6.123], [2.966, 8.49, 11.549], [10.332, 2.002, 12.168], [9.984, 7.987, 13.219], [8.459, 7.679, 12.625], [6.712, 4.778, 10.129], [5.746, 7.964, 11.59], [2.685, 1.499, 12.413], [2.732, 4.1, 10.087], [1.808, 5.617, 12.155], [2.347, 10.496, 7.394], [7.155, 0.324, 11.45], [4.578, 6.407, 7.873], [8.958, 2.837, 9.764], [9.86, 3.092, 11.079], [7.422, 6.147, 10.679], [9.862, 0.524, 11.629], [7.896, 7.128, 8.04], [5.435, 1.147, 6.804], [3.135, 2.264, 6.297], [9.962, 4.317, 7.085], [8.712, 1.27, 9.497], [4.354, 2.448, 8.699], [2.32, 7.533, 7.783], [6.473, 6.124, 6.114], [8.878, 5.3, 6.361], [1.109, 0.936, 5.277], [4.328, 8.559, 9.421], [0.96, 6.769, 8.258], [9.624, 3.639, 8.531], [4.681, 8.892, 7.008], [5.628, 5.337, 7.265], [1.797, 1.892, 9.183], [3.78, 10.468, 5.198], [0.411, 8.477, 11.977], [1.857, 7.054, 19.51], [1.3, 9.92, 9.775], [5.771, 5.573, 21.791], [7.026, 2.071, 23.372], [3.213, 1.749, 15.658], [0.79, 2.11, 19.633], [8.494, 5.575, 21.977], [5.772, 2.072, 21.79], [5.734, 0.322, 23.747], [3.347, 0.214, 18.581], [5.732, 7.328, 23.747], [1.854, 3.881, 19.654], [7.448, 1.943, 18.119], [4.163, 3.412, 16.275], [0.479, 3.824, 23.739], [9.611, 7.323, 22.265], [7.875, 2.236, 15.422], [9.971, 7.313, 20.214], [9.903, 2.106, 18.092], [6.069, 8.833, 19.744], [3.453, 3.696, 18.345], [7.028, 9.07, 23.372], [9.555, 0.35, 16.373], [3.247, 2.074, 21.986], [5.775, 9.068, 21.789], [9.609, 3.823, 22.264], [0.48, 0.323, 23.739], [7.031, 4.0, 19.603], [8.496, 9.072, 21.978], [2.307, 8.995, 18.196], [9.793, 3.775, 20.067], [4.358, 7.326, 22.277], [0.525, 7.733, 16.651], [8.176, 7.321, 23.795], [2.921, 3.823, 23.799], [4.572, 3.784, 20.079], [5.733, 3.826, 23.747], [1.755, 0.282, 19.886], [8.174, 3.823, 23.791], [1.771, 9.072, 23.372], [9.725, 0.536, 20.078], [0.479, 7.323, 23.739], [4.644, 7.384, 20.233], [7.209, 0.088, 19.655], [6.07, 2.037, 19.694], [2.27, 1.962, 17.994], [0.474, 5.569, 19.601], [0.522, 5.567, 21.783], [9.555, 5.56, 18.099], [1.772, 5.571, 23.371], [7.028, 5.573, 23.372], [5.575, 1.211, 15.596], [6.991, 7.16, 19.26], [6.924, 4.314, 16.886], [9.61, 0.324, 22.266], [3.244, 9.076, 21.986], [2.92, 0.324, 23.801], [3.245, 5.575, 21.985], [0.519, 2.071, 21.784], [8.176, 0.322, 23.794], [4.36, 0.324, 22.278], [4.713, 1.965, 18.298], [2.718, 7.069, 17.557], [0.794, 8.835, 19.663], [8.522, 3.807, 18.227], [4.361, 3.826, 22.275], [4.209, 5.694, 18.171], [5.72, 5.697, 19.648], [1.394, 4.673, 14.993], [0.521, 9.068, 21.784], [8.492, 2.072, 21.978], [1.773, 2.073, 23.371], [2.919, 7.323, 23.8], [10.434, 5.746, 16.193], [9.477, 8.744, 16.289], [9.775, 9.239, 18.279], [5.696, 9.93, 16.376], [2.844, 6.992, 15.486], [9.649, 3.857, 16.217], [9.879, 2.066, 15.518], [8.727, 0.446, 18.413], [8.632, 7.113, 15.931], [3.574, 1.677, 13.716], [1.536, 5.422, 17.54], [4.645, 0.274, 20.187], [2.235, 5.922, 14.021], [1.396, 2.45, 12.314], [9.72, 2.172, 13.653], [6.522, 6.13, 13.209], [5.829, 1.477, 11.434], [6.015, 3.714, 13.922], [6.888, 7.084, 15.006], [3.653, 10.498, 16.483], [6.258, 3.052, 15.675], [7.524, 9.703, 17.078], [9.79, 9.096, 14.409], [0.268, 6.754, 14.015], [1.242, 1.856, 15.463]]}, "structure_after_r2SCAN": {"cell_angstrom": [10.5, 10.5, 29.0], "elements": "O O Si O O O O O O O Si O O O Si Si O O Si Si O O Si Si O O Si O Si Si O Si Si Si Si Si O Si Si O Si O Si O O O O O Si O O O O O O Si O O O O O O O Si O O Si O O O O O O Hf Hf Hf O O O Hf O O O O O Hf O O O Hf Hf Hf O O O Hf O O O O O Hf O O O O O O O Hf O O O O Hf O Hf O O Hf Hf O O O Hf O O O O O Hf O Hf Hf Hf Hf O Hf O O O Hf O Hf Ta O Ta O O Ta Ta O O O O Ta O O O Li O Li O Ta O O O O", "tags": "101000101101001011110110100000111000111111111010111100001000001000010111221122212111221111121222212112122121221211111212211122222221111211122221111111111111111111111111", "positions_angstrom": [[8.64, 9.088, 10.017], [10.096, 2.97, 6.122], [1.544, 9.349, 11.292], [10.276, 7.886, 8.246], [8.275, 9.634, 7.602], [0.673, 5.413, 7.364], [7.471, 3.368, 10.217], [6.567, 9.819, 5.457], [1.229, 6.291, 9.764], [1.94, 0.029, 12.306], [7.968, 6.648, 6.471], [4.704, 9.029, 17.873], [10.433, 0.871, 7.667], [6.603, 4.826, 8.463], [7.016, 7.018, 11.967], [10.237, 1.318, 6.112], [3.928, 5.267, 13.428], [5.524, 8.474, 14.993], [8.444, 0.129, 10.647], [2.354, 5.537, 10.636], [8.426, 7.992, 5.616], [3.61, 1.818, 11.098], [5.36, 4.817, 12.864], [3.906, 7.888, 8.021], [3.796, 6.301, 10.622], [9.047, 0.356, 5.488], [1.273, 0.52, 8.498], [5.052, 3.951, 6.642], [8.095, 9.594, 5.989], [8.754, 8.41, 8.554], [5.496, 4.427, 11.268], [4.233, 7.838, 10.865], [3.116, 2.593, 9.736], [2.573, 0.771, 5.958], [4.541, 2.48, 7.093], [5.128, 10.182, 6.123], [2.911, 8.465, 11.534], [10.241, 1.982, 12.109], [9.915, 7.913, 13.135], [8.395, 7.616, 12.563], [6.666, 4.738, 10.109], [5.687, 7.918, 11.604], [2.598, 1.485, 12.368], [2.715, 4.105, 10.006], [1.718, 5.504, 12.091], [2.347, 10.496, 7.394], [7.091, 0.315, 11.398], [4.578, 6.407, 7.873], [8.905, 2.815, 9.719], [9.804, 3.082, 11.025], [7.36, 6.101, 10.665], [9.814, 0.501, 11.559], [7.896, 7.128, 8.04], [5.435, 1.147, 6.804], [3.135, 2.264, 6.297], [9.962, 4.317, 7.085], [8.654, 1.253, 9.441], [4.354, 2.448, 8.699], [2.32, 7.533, 7.783], [6.473, 6.124, 6.114], [8.878, 5.3, 6.361], [1.109, 0.936, 5.277], [4.318, 8.554, 9.427], [0.96, 6.769, 8.258], [9.624, 3.639, 8.531], [4.681, 8.892, 7.008], [5.628, 5.337, 7.265], [1.782, 1.897, 9.163], [3.78, 10.468, 5.198], [0.355, 8.437, 11.92], [1.595, 6.936, 19.358], [1.279, 9.91, 9.752], [5.49, 5.443, 21.584], [6.745, 1.941, 23.165], [2.948, 1.651, 15.586], [0.507, 1.985, 19.421], [8.214, 5.445, 21.77], [5.491, 1.942, 21.583], [5.453, 0.192, 23.54], [3.067, 0.091, 18.402], [5.452, 7.198, 23.539], [1.577, 3.742, 19.492], [7.172, 1.85, 17.931], [3.922, 3.332, 16.133], [0.198, 3.694, 23.531], [9.33, 7.194, 22.058], [7.654, 2.164, 15.281], [9.698, 7.184, 20.005], [9.637, 1.984, 17.842], [5.793, 8.704, 19.537], [3.163, 3.62, 18.164], [6.747, 8.94, 23.165], [9.247, 0.208, 16.218], [2.966, 1.944, 21.779], [5.494, 8.939, 21.582], [9.328, 3.694, 22.057], [0.199, 0.193, 23.532], [6.766, 3.884, 19.405], [8.215, 8.943, 21.771], [2.037, 8.885, 18.044], [9.514, 3.64, 19.854], [4.077, 7.196, 22.069], [0.305, 7.585, 16.568], [7.895, 7.192, 23.588], [2.64, 3.694, 23.591], [4.302, 3.665, 19.88], [5.452, 3.696, 23.54], [1.473, 0.178, 19.695], [7.893, 3.694, 23.584], [1.49, 8.942, 23.165], [9.429, 0.449, 19.869], [0.198, 7.194, 23.532], [4.373, 7.258, 20.023], [6.912, -0.029, 19.447], [5.785, 1.924, 19.489], [1.998, 1.852, 17.788], [0.223, 5.444, 19.412], [0.241, 5.438, 21.575], [9.326, 5.433, 17.902], [1.492, 5.441, 23.164], [6.747, 5.444, 23.165], [5.378, 1.073, 15.521], [6.731, 7.042, 19.07], [6.676, 4.241, 16.706], [9.328, 0.194, 22.059], [2.963, 8.946, 21.779], [2.639, 0.194, 23.594], [2.964, 5.445, 21.778], [0.238, 1.942, 21.577], [7.894, 0.192, 23.586], [4.079, 0.194, 22.07], [4.428, 1.842, 18.107], [2.51, 6.976, 17.441], [0.519, 8.708, 19.478], [8.266, 3.705, 18.034], [4.08, 3.696, 22.068], [3.982, 5.571, 17.994], [5.474, 5.572, 19.457], [1.281, 4.557, 14.894], [0.24, 8.939, 21.577], [8.211, 1.943, 21.771], [1.492, 1.943, 23.163], [2.638, 7.194, 23.592], [10.254, 5.622, 16.023], [9.272, 8.609, 16.151], [9.515, 9.132, 18.116], [5.421, 9.759, 16.194], [2.672, 6.926, 15.401], [9.447, 3.763, 16.032], [9.637, 1.95, 15.401], [8.425, 0.33, 18.21], [8.435, 6.998, 15.739], [3.452, 1.68, 13.686], [1.343, 5.289, 17.407], [4.368, 0.133, 19.982], [2.123, 5.823, 13.947], [1.3, 2.419, 12.281], [9.525, 2.151, 13.54], [6.454, 6.02, 13.162], [5.815, 1.534, 11.382], [5.832, 3.569, 13.778], [6.639, 6.897, 14.988], [3.389, 10.356, 16.299], [6.012, 2.925, 15.547], [7.245, 9.542, 16.929], [9.721, 9.018, 14.322], [0.162, 6.654, 13.914], [0.993, 1.695, 15.3]]}, "run_times": ["melt and quench of 2 cells with the learned potential PET-MAD, 64 runs (168 atoms): 2,199 to 11,601 s each on 4 vCPUs (AMD EPYC, Intel Xeon).", "r²SCAN relaxation, 127 runs (168 atoms): 124 to 690 s each on 16 vCPUs (AMD EPYC, Intel Xeon).", "HSE06 single point, 4 runs (168 atoms): 436 to 1,161 s each on 16 vCPUs (AMD EPYC, Intel Xeon)."]}